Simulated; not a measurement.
{"material": "amorphous In₅₅Sn₂₄Ga₂₁ oxide", "family": "amorphous oxide semiconductors", "design": {"base": "In", "second": "Sn", "second_percent": 24, "third": "Ga", "third_percent": 21, "fourth": null, "fourth_percent": 0}, "nominal_atomic_percent": {"Ga": 8.02, "In": 20.99, "O": 61.83, "Sn": 9.16}, "method": "One cell of this glass, which learned potentials quenched from the melt and DFT then relaxed. One cell's values scatter about the glass's. Springs kept the hot anions from pairing. So fast a quench leaves more disorder than a real glass has, and the composition may really crystallise or unmix. VASP then calculated the cells in r²SCAN+rVV10 at one k-point, without spin. A cell counts as relaxed if no force is over 0.15 eV/Å. A learned potential proposes how the ions follow a strain or a field, and directions in which it slides are pinned. That can leave one cell's modulus a fifth too high. The moduli are Voigt's averages, an upper bound. Neighbours are counted within 1.32 times the cation's usual distance to its three nearest anions, and their means are over the cations. The mean bond length averages each kind of bond's median. The formation energy is from the elements' crystals and molecules, whose runs had their own cutoff and k-meshes, with no correction. The electrons' responses are plain r²SCAN's. The spectrum is of independent electrons on a finer mesh, with the empty bands raised by HSE06's shift. Tauc's line is fitted where α is 30,000 to 200,000 per cm, and no gap is given where it ends well below the cells' lowest transitions. The index is at 633 nm, from ε∞ in a finite field, with that spectrum's dispersion.", "check_against_measurements": {"summary": "Against measurements on dense films and bulk glasses of oxides and oxynitrides, this method's mean error, and its root-mean-square error in a change, were: density 1% low and 5% (45 cases); Young's modulus 18% low and 21% (29 cases); index 1% high and 3% (34 cases); dielectric constant κ 3% low and 37% (76 cases); Tauc gap 13% low and 23% (31 cases, and 1 with no value). Over amorphous materials of all sorts, they were 1% high and 2% for 50 bond lengths, and 1% high and 13% for 53 coordination numbers. No formation energy or thermal conductivity was compared.", "properties": {"density": {"bar": "met", "least_change_taken_as_resolved": "12%"}, "Young's modulus": {"bar": "missed, with an error in a change of 21% (23% among films), against a bar of 11% and 64% for predicting no change", "least_change_taken_as_resolved": "26%"}, "refractive index": {"bar": "missed, with an error in a change of 4.1% among films, against a bar of 3.5% and 19% for predicting no change", "least_change_taken_as_resolved": "7%"}, "dielectric constant κ": {"bar": "missed, with an error in a change of 37% (45% among films), against a bar of 15% and 90% for predicting no change", "least_change_taken_as_resolved": "57%"}, "mean bond length": {"bar": "missed, with an error in a change of 2.7% among films, against a bar of 2% and 22% for predicting no change", "least_change_taken_as_resolved": "4%"}, "mean coordination number": {"bar": "missed, with an error in a change of 13% (15% among films), against a bar of 10% and 69% for predicting no change", "least_change_taken_as_resolved": "17%"}}}, "atoms_in_the_cell": {"Ga": 8, "In": 20, "O": 60, "Sn": 9}, "density_g_per_cm3": 6.475, "youngs_modulus_gpa": 103.25, "mean_coordination": 5.459, "mean_bond_length_angstrom": 2.089, "formation_energy_ev_per_atom": -1.814, "bulk_modulus_gpa": 94.606, "shear_modulus_gpa": 39.166, "failures": [], "structure_from_the_learned_potential": {"cubic_cell_side_angstrom": 10.786, "positions_angstrom": {"Ga": [[4.122, 7.089, 9.713], [10.153, 1.069, 5.223], [8.089, 9.416, 0.811], [7.553, 5.939, 2.08], [9.256, 7.838, 3.618], [6.024, 6.175, 7.26], [10.348, 6.27, 7.115], [4.641, 2.64, 2.885]], "In": [[3.003, 3.983, 8.903], [0.698, 8.688, 5.577], [4.966, 8.569, 2.152], [3.179, 4.78, 1.295], [2.179, 7.026, 3.003], [2.095, 0.584, 7.278], [4.796, 0.834, 9.531], [1.281, 2.097, 2.806], [0.49, 9.589, 2.228], [10.71, 4.242, 0.625], [3.299, 10.598, 4.241], [10.724, 3.18, 8.044], [7.692, 3.824, 6.927], [4.67, 2.947, 5.875], [9.912, 9.385, 9.213], [5.944, 4.088, 10.484], [7.05, 10.68, 3.647], [4.5, 8.817, 6.639], [1.294, 1.386, 10.508], [0.776, 6.772, 10.181]], "O": [[1.711, 3.199, 1.058], [8.89, 9.871, 7.446], [8.535, 1.05, 2.704], [0.888, 8.777, 0.278], [4.267, 8.476, 0.118], [4.088, 6.366, 2.374], [3.501, 6.687, 4.915], [1.287, 6.953, 6.621], [9.591, 7.468, 5.83], [6.097, 1.91, 3.696], [4.067, 5.337, 10.201], [7.452, 2.88, 0.621], [9.263, 4.933, 7.975], [6.837, 0.622, 9.279], [6.716, 4.94, 8.636], [9.678, 5.9, 0.095], [3.22, 1.476, 3.016], [5.147, 9.706, 4.005], [0.183, 1.395, 6.855], [10.198, 7.352, 8.655], [3.259, 4.253, 6.863], [0.425, 10.498, 4.471], [4.164, 4.042, 4.086], [4.633, 3.348, 1.23], [8.338, 0.871, 5.419], [5.996, 7.41, 5.711], [9.154, 10.719, 10.685], [2.714, 9.086, 2.735], [6.312, 2.237, 6.858], [8.641, 2.202, 8.175], [1.019, 10.415, 8.992], [3.186, 0.398, 0.036], [2.601, 9.516, 5.987], [9.055, 6.068, 3.245], [1.33, 5.149, 3.862], [0.246, 4.627, 6.202], [3.76, 10.181, 8.367], [0.209, 2.555, 4.414], [8.232, 8.307, 10.144], [5.962, 4.846, 5.926], [8.165, 9.062, 4.45], [6.454, 7.163, 2.977], [1.469, 5.962, 1.232], [4.722, 2.849, 9.241], [8.503, 3.687, 4.918], [0.612, 0.685, 1.525], [2.414, 7.608, 9.189], [10.257, 2.556, 10.179], [9.319, 8.8, 2.026], [7.001, 5.881, 0.318], [9.698, 3.681, 2.374], [7.59, 7.109, 7.734], [6.323, 9.897, 6.706], [6.548, 9.89, 1.621], [1.901, 2.228, 8.681], [1.078, 4.759, 9.296], [4.742, 7.214, 8.021], [0.392, 7.918, 3.647], [3.466, 1.268, 5.856], [6.684, 4.517, 2.89]], "Sn": [[2.168, 5.398, 5.707], [7.791, 8.489, 6.309], [10.202, 4.47, 4.209], [2.565, 9.431, 10.033], [8.283, 6.358, 9.501], [8.398, 1.678, 10.186], [7.519, 0.661, 7.255], [5.304, 5.879, 4.151], [7.834, 2.851, 2.966]]}}, "structure_relaxed_by_dft": {"cubic_cell_side_angstrom": 10.778, "positions_angstrom": {"Ga": [[4.126, 7.08, 9.69], [10.142, 1.076, 5.221], [8.066, 9.422, 0.819], [7.562, 5.937, 2.058], [9.245, 7.83, 3.62], [6.016, 6.159, 7.241], [10.351, 6.256, 7.121], [4.634, 2.635, 2.878]], "In": [[3.0, 3.978, 8.894], [0.673, 8.7, 5.59], [4.955, 8.564, 2.157], [3.186, 4.776, 1.3], [2.179, 7.032, 3.002], [2.102, 0.579, 7.274], [4.794, 0.82, 9.518], [1.281, 2.105, 2.805], [0.487, 9.581, 2.221], [10.703, 4.236, 0.627], [3.271, 10.591, 4.229], [10.721, 3.176, 8.041], [7.683, 3.806, 6.924], [4.669, 2.939, 5.855], [9.911, 9.382, 9.216], [5.937, 4.077, 10.458], [7.027, 10.677, 3.671], [4.496, 8.8, 6.582], [1.297, 1.382, 10.503], [0.773, 6.77, 10.186]], "O": [[1.718, 3.2, 1.053], [8.898, 9.861, 7.437], [8.51, 1.046, 2.696], [0.882, 8.775, 0.273], [4.271, 8.467, 0.115], [4.096, 6.37, 2.37], [3.521, 6.694, 4.916], [1.295, 6.96, 6.612], [9.581, 7.451, 5.831], [6.083, 1.917, 3.731], [4.063, 5.325, 10.195], [7.45, 2.89, 0.625], [9.246, 4.927, 7.981], [6.838, 0.615, 9.289], [6.692, 4.917, 8.61], [9.661, 5.896, 0.111], [3.217, 1.464, 2.994], [5.126, 9.688, 4.043], [0.183, 1.395, 6.858], [10.192, 7.349, 8.657], [3.282, 4.265, 6.859], [0.429, 10.502, 4.456], [4.138, 4.048, 4.066], [4.642, 3.339, 1.217], [8.321, 0.877, 5.42], [6.019, 7.392, 5.689], [9.153, 10.716, 10.687], [2.713, 9.087, 2.716], [6.298, 2.217, 6.855], [8.636, 2.197, 8.172], [1.022, 10.408, 8.978], [3.189, 0.391, 0.037], [2.586, 9.507, 5.974], [9.051, 6.049, 3.262], [1.336, 5.161, 3.867], [0.262, 4.616, 6.21], [3.764, 10.164, 8.345], [0.218, 2.567, 4.421], [8.209, 8.309, 10.137], [5.968, 4.822, 5.896], [8.161, 9.067, 4.455], [6.47, 7.169, 2.958], [1.475, 5.963, 1.239], [4.718, 2.833, 9.219], [8.503, 3.682, 4.921], [0.605, 0.691, 1.53], [2.407, 7.592, 9.182], [10.25, 2.557, 10.173], [9.307, 8.784, 2.02], [6.987, 5.87, 0.298], [9.693, 3.674, 2.379], [7.571, 7.111, 7.746], [6.32, 9.876, 6.722], [6.519, 9.906, 1.637], [1.908, 2.222, 8.675], [1.074, 4.763, 9.277], [4.711, 7.198, 7.977], [0.396, 7.921, 3.657], [3.443, 1.28, 5.836], [6.675, 4.519, 2.885]], "Sn": [[2.183, 5.407, 5.708], [7.789, 8.477, 6.313], [10.202, 4.474, 4.212], [2.569, 9.418, 10.016], [8.277, 6.361, 9.496], [8.395, 1.68, 10.186], [7.509, 0.653, 7.261], [5.319, 5.867, 4.129], [7.829, 2.85, 2.981]]}}, "run_times": ["melt and quench on the learned potential PET-MAD-S 1.6 (with VASP's single points, to correct its pressure), 6 runs (97 to 102 atoms): 2,936 to 5,399 s each on 16 vCPUs (AMD EPYC).", "r²SCAN+rVV10 relaxation in VASP, 6 runs (97 to 102 atoms): 795 to 4,966 s each on 16 vCPUs (AMD EPYC, Intel Xeon).", "r²SCAN response to a field in VASP, 4 runs (97 to 102 atoms): 1,928 to 2,865 s each on 16 vCPUs (AMD EPYC, Intel Xeon).", "r²SCAN+rVV10 force constants in VASP, 4 runs (97 to 102 atoms): 1,728 to 2,292 s each on 16 vCPUs (AMD EPYC, Intel Xeon).", "r²SCAN+rVV10 elastic constants in VASP, 6 runs (97 to 102 atoms): 2,258 to 3,726 s each on 16 vCPUs (AMD EPYC, Intel Xeon).", "HSE06 levels in VASP, 4 runs (97 to 102 atoms): 295 to 510 s each on 16 vCPUs (AMD EPYC, Intel Xeon).", "r²SCAN optical spectrum in VASP, 4 runs (97 to 102 atoms): 1,270 to 1,786 s each on 16 vCPUs (AMD EPYC, Intel Xeon)."]}